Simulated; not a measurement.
{"formula": "LaPr2NdN4", "space_group": "P2/m", "property": "band gap", "method": {"name": "HSE06, without phonons or spin–orbit coupling", "program": "our DFT code", "known_error": "In our tests on six semiconductors with 4f electrons in the core, HSE06's gap was narrower than the measured one, mostly an edge of absorption, by 0.35 eV on average and by up to 0.6."}, "notes": ["Real 4f levels can lie within the gap, and absorb light below it.", "Coordinates of k are in the reciprocal axes of the conventional cell.", "The remaining notes are on the crystal's structure and ground state.", "Pr and Nd are calculated as trivalent, with their 4f electrons held in the core, so those moments and levels are left out. Their PAW files are pslibrary's, regenerated with an added f projector that was set by agreement with VASP."], "values": {"band_gap_eV": 0.62, "gap_type": "direct", "valence_top_at": "zone-boundary point k = (0.5, 0.5, −0.5)", "conduction_bottom_at": "zone-boundary point k = (0.5, 0.5, −0.5)", "least_direct_gap_eV": 0.62}, "structure": {"cell": {"a": 6.396, "b": 3.693, "c": 6.397, "beta": 109.45}, "sites": [["La", "1a", 0, 0, 0], ["Pr", "1e", 0.5, 0.5, 0], ["Pr", "1g", 0.5, 0, 0.5], ["Nd", "1f", 0, 0.5, 0.5], ["N", "2m", 0.2488, 0, 0.7478], ["N", "2n", 0.2504, 0.5, 0.2522]], "relaxed_in": "r²SCAN", "starting_structure": "a calculated one from the Alexandria database"}, "ground_state": {"method": "r²SCAN", "program": "our DFT code", "energy_above_hull_meV_per_atom": 6, "band_gap_eV": 0.15, "magnetic_order_without_4f_moments": "none"}, "run_times": {"this_property": ["Our DFT code, HSE06 single point with band energies, 2 runs (8 atoms, 120 k-points): 2.9 min (bands at 2 k-points) and 4.0 min (bands at 5 k-points) on 16 vCPUs (Intel Xeon)."]}}